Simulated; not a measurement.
{"formula": "HfTi2Mn9", "space_group": "C2/m", "property": "plasma frequency and Fermi velocity", "method": {"name": "r²SCAN", "program": "The DFT code and BoltzTraP2 26.3.1", "known_error": "In our tests on 28 metals, its plasma frequencies missed the measured ones by 13% in the median and were mostly too high, most of all in the magnets Fe and FeSn, at 1.7 and 2.6 times the measured."}, "notes": ["BoltzTraP2 interpolated the bands from 1334 irreducible k-points. The sums over the Fermi surface are at 300 K, without spin–orbit coupling. The plasma frequency is Drude's, unscreened. All electrons are taken to have one mean free path λ, which isn't calculated. Correlations that make electrons heavier are left out.", "These are the figures of the magnetic order that is given, and can change much with that order.", "The remaining notes are on the crystal's structure and ground state.", "r²SCAN can give a metal moments that are too large, or that the real one lacks, and can choose the wrong order.", "r²SCAN's large moments on Mn made several metals' volumes over 5% too large in our tests."], "values": {"plasma_frequency_eV": 1.22, "rms_fermi_velocity_1e5_m_per_s": 1.23, "resistivity_times_mean_free_path_1e-16_ohm_m2": 43.7, "lowest_plasma_frequency_eV": 1.0, "highest_plasma_frequency_eV": 1.41, "resistivity_times_mean_free_path_along_best_axis_1e-16_ohm_m2": 32.4, "resistivity_times_mean_free_path_along_worst_axis_1e-16_ohm_m2": 61.5}, "structure": {"cell": {"a": 8.649, "b": 5.058, "c": 8.54, "beta": 110.79}, "sites": [["Hf", "2a", 0, 0, 0], ["Ti", "4i", 0.1277, 0, 0.4229], ["Mn", "2d", 0, 0.5, 0.5], ["Mn", "4i", 0.3341, 0, 0.0104], ["Mn", "4i", 0.4084, 0, 0.7348], ["Mn", "8j", 0.1737, 0.2469, 0.7426]], "relaxed_in": "r²SCAN", "starting_structure": "a calculated one from the Alexandria database"}, "ground_state": {"method": "r²SCAN", "program": "dft", "energy_above_hull_meV_per_atom": 83, "magnetic_order": "antiferromagnetic"}, "notes_on_the_results": {"notes": ["The plasma frequency is 1.41 eV at 19° from the normal to the ab plane, 1.23 along b and 1.00 at 19° from a, with a root mean square of 1.22. On their own k-mesh, these sums have 0.55 states per eV and atom at the Fermi level.", "The resistivity times λ is 32.4 × 10⁻¹⁶ Ω m² at 15° from [101], 46.2 along b and 61.5 at 14° from [10−1], with a harmonic mean of 43.7.", "The remaining notes are on the crystal's structure and ground state.", "The crystal's relaxation began in space group R-3m with 12 atoms in the primitive cell, and didn't keep that symmetry."]}, "run_times": {"this_property": ["r²SCAN single point with band energies, 15 runs (24 atoms, 270 k-points, spin-polarised): from 1.9 min (bands at 160 k-points) to 5.2 min (bands at 267 k-points) on 16 vCPUs, summing to 45 min.", "BoltzTraP2, band interpolation and Boltzmann transport, 4 runs (24 atoms, 26 bands): from 6 s (64 irreducible k-points) to 13 s (1,334 irreducible k-points) on 4 vCPUs (Intel Xeon), summing to 32 s.", "Together these used 12 vCPU-hours."]}}